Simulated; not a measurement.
{"material": "Ag(111) on C(0001) (graphite structure)", "family": "metal films on covalent crystals", "design": {"metal": "Ag(111)", "substrate": "graphite(0001)"}, "interface": "Ag(111) on C(0001) (graphite structure)", "metal_structure": "fcc", "model": "A clean film on a clean face, at 0 K. It is strained to a common cell with at least six of its atoms to a layer, and never to a smaller one or a multiple of that, even where the two lattices match, so it usually meets the face at many different sites. The work of adhesion is the work to part them, or twice the metal's surface energy if that is less. The contact angle follows from it by the Young–Dupré equation.", "method": "r²SCAN+rVV10 with PAW at 450 eV, in the DFT code. The learned potential PET-MAD searched for the face's reconstruction and the film's placing, and DFT relaxed the lowest that it found, with the ceramic's lower half held and the film's outer layers rigid. There is no dipole correction. The ceramic's surface energy is for a slab 50 Å thick, with four times the layers of the one under the film and all its atoms free, by r²SCAN+rVV10, with its own PAW datasets and a smooth cutoff centred on 450 eV, with a dipole correction and 0.05 eV of smearing. A slab half as thick gives the same within 1%. Each material's crystal, the ceramic's surface energy, the metal's and an insulator's band edges were calculated once beforehand, and aren't among this design's timed runs. The crystals and edges are from the DFT code, and a surface energy whose method isn't given above is from the DFT code.", "check_against_measurements": {"summary": "This method failed its check. The work of adhesion was compared with published wetting, mostly read at second hand. Nearly all is of liquid drops, whose works were divided by 0.78, the median ratio of the liquids' measured tensions to the calculated surface energies. On 27 pairs, changes were 0.65 J/m² off, where 0.45 was allowed and predicting none gives 0.61, and the values were 0.7 J/m² too high on average, perhaps because the measured faces were oxidised. Changes of metal on one crystal were 0.44 off, against 0.70, and changes of crystal 0.92, against 0.36. The angle was not scored, and the height and the barrier are unchecked. Only six of the listed crystals were compared, and no film of Sb, Bi or a compound.", "properties": {}}, "caution": "Some of these results are doubtful; see the notes after them.", "work_of_adhesion_J_per_m2": 0.48, "work_to_part_J_per_m2": 0.48, "work_to_part_before_sides_relax_J_per_m2": 0.48, "work_to_part_by_PET_MAD_J_per_m2": -0.01, "given_back_as_sides_relax_J_per_m2": {"film": 0.0, "ceramic": 0.0}, "contact_angle_degrees": 128, "metal_surface_energy_J_per_m2": 1.24, "ceramic_surface_energy_mean_of_both_faces_J_per_m2": 0.22, "first_layer_above_highest_ceramic_atom_angstrom": 3.28, "first_layer_to_nearest_ceramic_atom": {"Ag–C": {"least_angstrom": 3.27, "mean_angstrom": 3.37, "film_atoms": 9, "film_atoms_near_the_least": 9, "near_means_within_angstrom": 0.35}}, "in_the_top_angstrom_of_a_cell_of_the_bare_face": "2 C", "area_angstrom2": 67.9, "film_principal_strains": [0.0239, 0.0239], "angle_as_laid_between_film_shortest_in_plane_bond_and_face_shortest_repeat_degrees": 13.9, "k_mesh": [3, 3, 1], "structure_relaxed_by_PET_MAD": {"cell_angstrom": [[-8.593, 2.126, 0.0], [2.455, -8.505, 0.0], [0.0, 0.0, 32.086]], "elements": ["C", "C", "C", "C", "C", "C", "C", "C", "C", "C", "C", "C", "C", "C", "C", "C", "C", "C", "C", "C", "C", "C", "C", "C", "C", "C", "C", "C", "C", "C", "C", "C", "C", "C", "C", "C", "C", "C", "C", "C", "C", "C", "C", "C", "C", "C", "C", "C", "C", "C", "C", "C", "C", "C", "C", "C", "C", "C", "C", "C", "C", "C", "C", "C", "C", "C", "C", "C", "C", "C", "C", "C", "C", "C", "C", "C", "C", "C", "C", "C", "C", "C", "C", "C", "C", "C", "C", "C", "C", "C", "C", "C", "C", "C", "C", "C", "C", "C", "C", "C", "C", "C", "C", "C", "Ag", "Ag", "Ag", "Ag", "Ag", "Ag", "Ag", "Ag", "Ag", "Ag", "Ag", "Ag", "Ag", "Ag", "Ag", "Ag", "Ag", "Ag", "Ag", "Ag", "Ag", "Ag", "Ag", "Ag", "Ag", "Ag", "Ag", "Ag", "Ag", "Ag", "Ag", "Ag", "Ag", "Ag", "Ag", "Ag"], "positions_angstrom": [[-3.719, -6.396, 5.5], [-4.947, -4.269, 5.5], [-6.174, -2.143, 5.5], [-7.402, -0.017, 5.5], [-1.264, -6.396, 5.5], [-2.492, -4.269, 5.5], [-3.719, -2.143, 5.5], [-4.947, -0.017, 5.5], [1.191, -6.396, 5.5], [-0.037, -4.269, 5.5], [-1.264, -2.143, 5.5], [-2.492, -0.017, 5.5], [-0.037, -0.017, 5.5], [-2.492, -5.687, 5.5], [-3.719, -3.561, 5.5], [-4.947, -1.434, 5.5], [-6.174, 0.692, 5.5], [-0.037, -5.687, 5.5], [-1.264, -3.561, 5.5], [-2.492, -1.434, 5.5], [-3.719, 0.692, 5.5], [-6.174, -3.561, 5.5], [-7.402, -1.434, 5.5], [-0.037, -1.434, 5.5], [1.191, -7.813, 5.5], [-4.947, -5.687, 5.5], [-3.683, -6.378, 9.065], [-4.91, -4.252, 9.065], [-6.138, -2.126, 9.065], [-7.365, 0.0, 9.065], [-1.228, -6.378, 9.065], [-2.455, -4.252, 9.065], [-3.683, -2.126, 9.065], [-4.91, 0.0, 9.065], [1.228, -6.378, 9.065], [0.0, -4.252, 9.065], [-1.228, -2.126, 9.065], [-2.455, 0.0, 9.065], [0.0, 0.0, 9.065], [-3.683, -4.961, 9.065], [-4.91, -2.835, 9.065], [-6.138, -0.709, 9.065], [-7.365, 1.418, 9.065], [-1.228, -4.961, 9.065], [-2.455, -2.835, 9.065], [-3.683, -0.709, 9.065], [-2.455, -7.087, 9.065], [1.228, -4.961, 9.065], [0.0, -2.835, 9.065], [-1.228, -0.709, 9.065], [-0.0, -7.087, 9.065], [-6.138, -4.961, 9.065], [-3.669, -6.383, 12.781], [-4.897, -4.257, 12.781], [-6.124, -2.131, 12.78], [-7.352, -0.005, 12.779], [-1.214, -6.383, 12.779], [-2.442, -4.257, 12.78], [-3.669, -2.131, 12.781], [-4.897, -0.005, 12.781], [1.241, -6.383, 12.778], [0.013, -4.257, 12.778], [-1.214, -2.131, 12.781], [-2.442, -0.005, 12.781], [0.013, -0.005, 12.78], [-2.442, -5.674, 12.78], [-3.669, -3.548, 12.782], [-4.897, -1.422, 12.781], [-6.124, 0.704, 12.781], [0.013, -5.674, 12.778], [-1.214, -3.548, 12.779], [-2.442, -1.422, 12.781], [-3.669, 0.704, 12.78], [-6.124, -3.548, 12.779], [-7.352, -1.422, 12.779], [0.013, -1.422, 12.781], [1.241, -7.801, 12.779], [-4.897, -5.674, 12.78], [-3.63, -6.371, 16.352], [-4.858, -4.246, 16.349], [-6.085, -2.121, 16.351], [-7.312, 0.006, 16.352], [-1.175, -6.371, 16.361], [-2.402, -4.245, 16.352], [-3.63, -2.12, 16.343], [-4.858, 0.006, 16.349], [1.279, -6.372, 16.361], [0.053, -4.246, 16.36], [-1.175, -2.12, 16.349], [-2.404, 0.006, 16.352], [-6.086, -6.372, 16.353], [-3.63, -4.955, 16.35], [-4.858, -2.829, 16.35], [-6.085, -0.702, 16.35], [-7.312, 1.424, 16.346], [-1.175, -4.954, 16.36], [-2.401, -2.828, 16.35], [-3.631, -0.701, 16.349], [-2.403, -7.08, 16.352], [1.28, -4.955, 16.36], [0.054, -2.828, 16.352], [-1.175, -0.702, 16.35], [0.052, -7.081, 16.36], [-6.086, -4.956, 16.353], [-4.821, -7.085, 19.581], [-6.466, -1.413, 19.579], [-10.542, -5.671, 19.583], [-5.639, -4.243, 19.584], [-12.186, 0.002, 19.579], [-7.677, -6.37, 19.581], [-11.366, -2.843, 19.582], [-9.329, -0.71, 19.58], [-8.504, -3.541, 19.602], [-6.457, -7.559, 21.896], [-8.093, -1.883, 21.901], [-3.59, -8.266, 21.896], [-7.271, -4.724, 21.903], [-5.229, -2.593, 21.896], [-9.318, -6.85, 21.896], [-4.411, -5.43, 21.897], [-10.959, -1.18, 21.896], [-10.141, -4.015, 21.903], [-10.547, 0.473, 24.233], [-9.729, -2.362, 24.233], [-7.683, -0.236, 24.233], [-8.91, -5.196, 24.233], [-6.864, -3.07, 24.233], [-4.818, -0.944, 24.233], [-6.046, -5.905, 24.233], [-4.0, -3.779, 24.233], [-3.182, -6.614, 24.233], [-4.818, -7.086, 26.586], [-6.455, -1.417, 26.586], [-10.547, -5.669, 26.586], [-5.637, -4.252, 26.586], [-12.184, 0.001, 26.586], [-7.683, -6.378, 26.586], [-11.365, -2.834, 26.586], [-9.32, -0.708, 26.586], [-8.501, -3.543, 26.586]]}, "structure_relaxed_by_DFT": {"cell_angstrom": [[-8.593, 2.126, 0.0], [2.455, -8.505, 0.0], [0.0, 0.0, 32.086]], "elements": ["C", "C", "C", "C", "C", "C", "C", "C", "C", "C", "C", "C", "C", "C", "C", "C", "C", "C", "C", "C", "C", "C", "C", "C", "C", "C", "C", "C", "C", "C", "C", "C", "C", "C", "C", "C", "C", "C", "C", "C", "C", "C", "C", "C", "C", "C", "C", "C", "C", "C", "C", "C", "C", "C", "C", "C", "C", "C", "C", "C", "C", "C", "C", "C", "C", "C", "C", "C", "C", "C", "C", "C", "C", "C", "C", "C", "C", "C", "C", "C", "C", "C", "C", "C", "C", "C", "C", "C", "C", "C", "C", "C", "C", "C", "C", "C", "C", "C", "C", "C", "C", "C", "C", "C", "Ag", "Ag", "Ag", "Ag", "Ag", "Ag", "Ag", "Ag", "Ag", "Ag", "Ag", "Ag", "Ag", "Ag", "Ag", "Ag", "Ag", "Ag", "Ag", "Ag", "Ag", "Ag", "Ag", "Ag", "Ag", "Ag", "Ag", "Ag", "Ag", "Ag", "Ag", "Ag", "Ag", "Ag", "Ag", "Ag"], "positions_angstrom": [[-3.719, -6.396, 5.5], [-4.947, -4.269, 5.5], [-6.174, -2.143, 5.5], [-7.402, -0.017, 5.5], [-1.264, -6.396, 5.5], [-2.492, -4.269, 5.5], [-3.719, -2.143, 5.5], [-4.947, -0.017, 5.5], [1.191, -6.396, 5.5], [-0.037, -4.269, 5.5], [-1.264, -2.143, 5.5], [-2.492, -0.017, 5.5], [-0.037, -0.017, 5.5], [-2.492, -5.687, 5.5], [-3.719, -3.561, 5.5], [-4.947, -1.434, 5.5], [-6.174, 0.692, 5.5], [-0.037, -5.687, 5.5], [-1.264, -3.561, 5.5], [-2.492, -1.434, 5.5], [-3.719, 0.692, 5.5], [-6.174, -3.561, 5.5], [-7.402, -1.434, 5.5], [-0.037, -1.434, 5.5], [1.191, -7.813, 5.5], [-4.947, -5.687, 5.5], [-3.683, -6.378, 9.065], [-4.91, -4.252, 9.065], [-6.138, -2.126, 9.065], [-7.365, 0.0, 9.065], [-1.228, -6.378, 9.065], [-2.455, -4.252, 9.065], [-3.683, -2.126, 9.065], [-4.91, 0.0, 9.065], [1.228, -6.378, 9.065], [0.0, -4.252, 9.065], [-1.228, -2.126, 9.065], [-2.455, 0.0, 9.065], [0.0, 0.0, 9.065], [-3.683, -4.961, 9.065], [-4.91, -2.835, 9.065], [-6.138, -0.709, 9.065], [-7.365, 1.418, 9.065], [-1.228, -4.961, 9.065], [-2.455, -2.835, 9.065], [-3.683, -0.709, 9.065], [-2.455, -7.087, 9.065], [1.228, -4.961, 9.065], [0.0, -2.835, 9.065], [-1.228, -0.709, 9.065], [0.0, -7.087, 9.065], [-6.138, -4.961, 9.065], [-3.658, -6.376, 12.454], [-4.886, -4.25, 12.454], [-6.113, -2.124, 12.454], [-7.341, 0.002, 12.454], [-1.203, -6.376, 12.453], [-2.431, -4.25, 12.454], [-3.658, -2.124, 12.454], [-4.886, 0.002, 12.454], [1.252, -6.376, 12.453], [0.024, -4.25, 12.453], [-1.203, -2.124, 12.454], [-2.431, 0.002, 12.454], [0.024, 0.002, 12.454], [-2.431, -5.668, 12.454], [-3.658, -3.541, 12.454], [-4.886, -1.415, 12.454], [-6.113, 0.711, 12.454], [0.024, -5.668, 12.453], [-1.203, -3.541, 12.454], [-2.431, -1.415, 12.454], [-3.658, 0.711, 12.454], [-6.113, -3.541, 12.454], [-7.341, -1.415, 12.454], [0.024, -1.415, 12.454], [1.252, -7.794, 12.454], [-4.886, -5.668, 12.454], [-3.644, -6.376, 15.832], [-4.872, -4.25, 15.834], [-6.1, -2.124, 15.832], [-7.327, 0.002, 15.833], [-1.189, -6.376, 15.822], [-2.416, -4.25, 15.831], [-3.644, -2.124, 15.837], [-4.872, 0.002, 15.833], [1.266, -6.376, 15.823], [0.038, -4.251, 15.824], [-1.189, -2.124, 15.834], [-2.417, 0.002, 15.83], [-6.1, -6.376, 15.832], [-3.644, -4.959, 15.834], [-4.872, -2.833, 15.835], [-6.1, -0.707, 15.835], [-7.327, 1.42, 15.834], [-1.189, -4.959, 15.823], [-2.416, -2.833, 15.835], [-3.644, -0.706, 15.834], [-2.416, -7.085, 15.829], [1.265, -4.959, 15.824], [0.038, -2.833, 15.832], [-1.189, -0.706, 15.834], [0.038, -7.085, 15.822], [-6.1, -4.959, 15.83], [-4.819, -7.085, 19.109], [-6.453, -1.417, 19.112], [-10.548, -5.667, 19.112], [-5.638, -4.249, 19.115], [-12.182, 0.002, 19.109], [-7.683, -6.377, 19.112], [-11.364, -2.831, 19.114], [-9.317, -0.708, 19.114], [-8.501, -3.542, 19.119], [-6.455, -7.558, 21.415], [-8.091, -1.888, 21.416], [-3.591, -8.267, 21.414], [-7.273, -4.724, 21.417], [-5.226, -2.597, 21.415], [-9.32, -6.85, 21.414], [-4.409, -5.432, 21.415], [-10.956, -1.179, 21.415], [-10.139, -4.015, 21.417], [-10.547, 0.474, 23.728], [-9.728, -2.361, 23.728], [-7.683, -0.235, 23.728], [-8.91, -5.196, 23.728], [-6.864, -3.07, 23.728], [-4.818, -0.944, 23.728], [-6.046, -5.905, 23.728], [-4.0, -3.779, 23.728], [-3.182, -6.614, 23.728], [-4.818, -7.086, 26.081], [-6.455, -1.416, 26.081], [-10.547, -5.669, 26.081], [-5.637, -4.251, 26.081], [-12.184, 0.001, 26.081], [-7.683, -6.378, 26.081], [-11.365, -2.834, 26.081], [-9.319, -0.708, 26.081], [-8.501, -3.543, 26.081]]}, "notes_on_the_results": {"warnings": ["The film lies on a thinner slab than the surface energy is for, and wasn't tried on a thicker one.", "PET-MAD has no long-range dispersion, and widens the gaps between this crystal's layers. The lowest is held 6% too wide. DFT may have stopped before the upper ones closed, so a rise of the whole top layer isn't the film's doing, and the work to part may be a little low.", "The film lies far from the ceramic, and its relaxation tested each atom's force but not the net pull on the film. So it may lie a little high, which would make the work to part a little low."]}, "run_times": ["search of a film's placings with PET-MAD (140 atoms): 120 s on 16 vCPUs (AMD EPYC).", "r²SCAN+rVV10 relaxation of a slab, 5 runs (36 to 140 atoms): 36 to 467 s each on 16 vCPUs (AMD EPYC, Intel Xeon)."]}